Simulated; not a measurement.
{"formula": "C16H24MnN6O10S4", "space_group": "P-1", "property": "effective masses", "method": {"name": "r²SCAN+rVV10 without spin–orbit coupling or phonons, as the bare bands' conductivity masses, averaged over each edge's carriers at 300 K", "program": "The DFT code and BoltzTraP2 26.3.1"}, "notes": ["A carrier's mass is the harmonic mean over directions.", "The distance to the next band is the least at one k-point, among the states within 0.1 eV of the edge.", "A density-of-states mass is that of one band with both spins which would hold as many carriers.", "The moments are held in their order, which a real crystal may have lost at 300 K. Another order, even of nearly the same energy, can halve or double a heavy mass.", "Values are capped at 50 mₑ. A heavier mass is only rough, and the interpolation's noise can make it far too light.", "Coordinates of k are in the reciprocal axes of the conventional cell.", "The remaining notes are on the crystal's structure and ground state.", "Without a U, the gap in r²SCAN+rVV10 of a compound with moments on an open d shell can be several times too narrow.", "r²SCAN+rVV10 can choose the wrong magnetic order, or give one to a crystal that really has none."], "caution": "Some of these results are doubtful; see the notes after them.", "structure": {"cell": {"a": 6.591, "b": 9.559, "c": 10.65, "alpha": 63.75, "beta": 88.05, "gamma": 84.13}, "sites": [["N", "2i", 0.3363, 0.8072, 0.5836], ["N", "2i", 0.3913, 0.559, 0.8288], ["N", "2i", 0.4122, 0.6674, 0.5896], ["H", "2i", -0.0055, 0.485, 0.4041], ["H", "2i", 0.0307, 0.6956, 0.0689], ["H", "2i", 0.0615, 0.4397, 0.1947], ["H", "2i", 0.0713, 0.2629, 0.6428], ["H", "2i", 0.2149, 0.0064, 0.6647], ["H", "2i", 0.2179, 0.7056, 0.1569], ["H", "2i", 0.3368, 0.1518, 0.8587], ["H", "2i", 0.3433, 0.904, 0.3673], ["H", "2i", 0.3512, 0.6693, 0.8174], ["H", "2i", 0.3954, 0.9756, 0.8896], ["H", "2i", 0.3578, 0.4657, 0.9184], ["H", "2i", 0.445, 0.6524, 0.501], ["Mn", "1a", 0, 0, 0], ["C", "2i", 0.0589, 0.3707, 0.4166], ["C", "2i", 0.0962, 0.3466, 0.2983], ["C", "2i", 0.1017, 0.2475, 0.5487], ["C", "2i", 0.1824, 0.102, 0.5618], ["C", "2i", 0.1777, 0.2008, 0.3114], ["C", "2i", 0.2227, 0.075, 0.444], ["C", "2i", 0.307, 0.9209, 0.4605], ["C", "2i", 0.4289, 0.5395, 0.7141], ["O", "2i", 0.0814, 0.7518, 0.1169], ["O", "2i", 0.1204, 0.0508, 0.1645], ["O", "2i", 0.1512, 0.3313, 0.0395], ["O", "2i", 0.2885, 0.0478, 0.9017], ["O", "2i", 0.451, 0.1518, 0.1511], ["S", "2i", 0.2295, 0.1821, 0.1548], ["S", "2i", 0.499, 0.6383, 0.2828]], "relaxed_in": "r²SCAN+rVV10", "starting_structure": "a measured one from the Crystallography Open Database"}, "values": {"electron_mass_mₑ": 17, "electron_masses_by_direction_mₑ": {"at 13° from [1−10]": 10, "at 9° from [110]": 14, "at 3° from the normal to the ab plane": "over 50"}, "electron_density_of_states_mass_mₑ": 12, "effective_density_of_conduction_states_at_300_K_per_cm3": 1e+21, "conduction_bottom_at": "near k = (0.17, 0.39, 0.5)", "distance_to_the_next_conduction_band_of_its_spin_eV": 0.0, "distance_to_the_conduction_bottom_of_the_other_spin_eV": 0.0, "hole_mass_mₑ": "over 50", "hole_masses_by_direction_mₑ": {"at 17° from the normal to the ac plane": "over 50", "at 9° from [10−1]": "over 50", "at 24° from [111]": "over 50"}, "hole_density_of_states_mass_mₑ": 14, "effective_density_of_valence_states_at_300_K_per_cm3": 1.3e+21, "valence_top_at": "Γ", "distance_to_the_next_valence_band_of_its_spin_eV": 0.26, "distance_to_the_valence_top_of_the_other_spin_eV": 0.88}, "ground_state": {"method": "r²SCAN+rVV10", "program": "dft", "energy_above_hull_meV_per_atom": 200, "magnetic_order": "ferromagnetic", "kind_of_order_is_decided_in_this_method": false}, "notes_on_the_results": {"notes": ["Electrons, whose edge lies at a point near k = (0.17, 0.39, 0.5): 10.5 mₑ at 13° from [1−10], 14.1 at 9° from [110] and 120 at 3° from the normal to the ab plane, with a harmonic mean of 17.2. Their density-of-states mass, that of one band with both spins which would hold as many carriers as all their valleys do, is 11.8 mₑ. At the edge's own wavevector, the next band of its spin lies 0.15 eV higher. Among the states within 0.1 eV of the edge, that vertical distance falls to zero. The other spin's edge lies at about the same level.", "The valence band comes within 0.02 eV of its top at a point near k = (0.17, 0.39, 0.5) too.", "Holes, whose edge lies at Γ: 210 mₑ at 17° from the normal to the ac plane, 1100 at 9° from [10−1] and 2400 at 24° from [111], with a harmonic mean of 490. Their band comes within 0.02 eV of that edge at a point near k = (0.17, 0.39, 0.5), where the gap counts as direct. Their density-of-states mass, that of one band with both spins which would hold as many carriers as all their valleys do, is 14.2 mₑ. At the edge's own wavevector, the next band of its spin lies 0.32 eV lower. Among the states within 0.1 eV of the edge, that vertical distance falls to about 0.26 eV. The other spin's edge lies about 0.88 eV lower.", "The gap of these bands, 1.91 eV, is well under HSE06's, 3.46, so their edges may be other states than the real ones, or have other shapes.", "The remaining notes are on the crystal's structure and ground state.", "The magnetic order is undecided, since the lowest states are too close to rank with confidence."], "on_the_method": {"known_error": "We have no test on magnets or on crystals of molecules or on bands as narrow as its electrons' and holes', whose masses depend strongly on the functional, and whose real carriers often hop as small polarons."}}, "run_times": {"this_property": ["r²SCAN+rVV10 single point with band energies, 6 runs (61 atoms, 72 k-points, spin-polarised): from 63 s (bands at 2 k-points) to 4.9 min (bands at 262 k-points) on 16 vCPUs (Intel Xeon), summing to 18 min.", "BoltzTraP2, band interpolation and Boltzmann transport (61 atoms, 6 bands, 350 irreducible k-points): 3 s on 4 vCPUs (AMD EPYC).", "Together these used 4.8 vCPU-hours."]}}